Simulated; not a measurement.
{"formula": "LaIr3Ge2", "space_group": "P6/mmm", "property": "surface energy and work function", "of": {"face": "(1 1 -2 1)", "termination": "half a plane of Ir, with LaIr2Ge2 at 1.14 Å beneath it as cut"}, "method": {"name": "r²SCAN on a slab", "program": "dft", "known_error": "In our r²SCAN tests, work functions were 0.2 eV too low on average and up to 0.7 (37 faces of 16 crystals), and five elements' mean surface energies within 21% of measurement; compounds' are untested."}, "notes": ["The surface stress is rough: in our test on one face of a metal, it went from 0.8 to 1.9 N/m with the mesh and the thickness.", "The cut leaves half of one plane on each side, and a face that ends in a whole plane can have very different values.", "The slab is bare and stoichiometric. A learned potential (PET-OMat) chose its cut and starting positions, from which r²SCAN relaxed it. A reconstruction may have been missed, and no other thickness was tried.", "The values leave out spin–orbit coupling."], "values": {"surface_energy_J_per_m2": 1.41, "work_function_eV": 4.29, "tensile_surface_stress_averaged_over_directions_N_per_m": 2.6, "outer_atoms_move_out_from_slab_middle_A": {"Ir": -0.55}}, "structure": {"cell": {"a": 5.685, "c": 3.794}, "sites": [["La", "1a", 0, 0, 0], ["Ir", "3g", 0.5, 0, 0.5], ["Ge", "2c", "1/3", "2/3", 0]], "relaxed_in": "r²SCAN", "starting_structure": "a calculated one from the Materials Project", "slab": {"atoms": 60, "thickness_A": 11.4, "surface_cell": {"a": 6.83, "b": 13.67, "gamma": 87.8}}}, "ground_state": {"method": "r²SCAN", "program": "dft", "energy_above_hull_meV_per_atom": 9, "magnetic_order": "none"}, "notes_on_the_results": {"notes": ["The cut breaks 17.1 La–Ir (3.42 Å), 12.9 Ir–Ge (2.51 Å), 8.6 Ir–Ir (2.84 Å), 8.6 La–Ge (3.28 Å) and 2.1 La–La (3.79 Å) bonds per nm², for the two new faces together.", "Another cut of this face gives 1.44 J/m², as the mean of its two sides."]}, "run_times": {"this_property": ["The learned potential PET-OMat, first guess at the structure, which DFT may not use (6 atoms): 9 s on 4 vCPUs (Intel Xeon).", "The learned potential PET-OMat, screening and relaxations of candidate slabs, 4 runs (at most 112 atoms): from 40 s (1 face) to 2.0 min (11 faces) on 16 vCPUs, summing to 4.3 min.", "r²SCAN relaxation in a fixed cell, 6 runs (cell with vacuum): from 35 s (18 atoms, 70 k-points, 5 steps) to 2.4 min (60 atoms, 18 k-points, 6 steps) on 16 vCPUs (AMD EPYC), summing to 8.1 min.", "r²SCAN single point, 8 runs: from 25 s (12 atoms, 1,080 k-points) to 2.7 min (60 atoms, 32 k-points, cell with vacuum) on 16 vCPUs (AMD EPYC), summing to 10 min.", "r²SCAN single point, 3 runs: from 47 s (6 atoms, 2,100 k-points) to 11 min (12 atoms, 928 k-points) on 4 vCPUs, summing to 13 min.", "Together these used 6.9 vCPU-hours.", "These runs were for 6 cuts of its faces together."]}}